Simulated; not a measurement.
{"formula": "In8As7P", "space_group": "F-43m", "property": "point defect", "of": {"defect": "interstitial As"}, "method": {"name": "r²SCAN+rVV10 supercell at one k-point, searched from several starting structures in PBEsol, corrected for its size, and set against HSE06's band edges", "program": "VASP 6.6.1, with our DFT code for the band edges and the permittivity, and pydefect 0.10.1 for the correction", "known_error": "This sort of defect wasn't checked systematically, but donors' levels deeper than 0.1 eV were 0.4 eV from measured ones on average, and anion vacancies' 0.6 eV; formation energies were 0.5 eV off for Schottky and Frenkel pairs, nearly all in halides, and a like calculation of neutral oxygen vacancies was 0.8 eV off."}, "notes": ["Charges from +3 to −3 were calculated, in a supercell of 64 atoms whose images lie 12.1 Å apart. There, at one mean-value k-point, away from Γ, VASP relaxed 32 defect structures with PBEsol, and then, with r²SCAN+rVV10, the best at each charge that the defect held. A relaxation stops, often at its first step in the second functional, once it is predicted to gain under 4 meV more in the first or 8 meV in the second, and that gain is counted. One that runs out of steps may have up to 50 meV left. The size correction (after Kumagai and Oba) uses a static permittivity of 14.5, from our DFT code's perturbation theory with r²SCAN. That functional gives this crystal a direct gap of only 0.26 eV, so the permittivity is a rough one, from a coarse k-mesh that avoids the points of high symmetry."], "caution": "Some of these results are doubtful; see the notes after them.", "structure": {"cell": {"a": 12.114}, "sites": [["In", "16e", 0.1251, 0.1251, 0.1251], ["In", "16e", 0.6228, 0.6228, 0.6228], ["As", "4a", 0, 0, 0], ["As", "24g", 0.5004, 0.25, 0.25], ["P", "4b", 0.5, 0.5, 0.5]], "relaxed_in": "r²SCAN+rVV10", "starting_structure": "an ordered model of a disordered alloy, made by putting other elements into a structure from the Materials Project or the Crystallography Open Database and relaxing it with the learned potential PET-OMat"}, "values": {"host_band_gap_eV": 0.53, "stable_charges": [2, 1, 0], "transition_levels": [{"charges": "+2/+1", "above_valence_band_eV": 0.13, "below_conduction_band_eV": 0.4}, {"charges": "+1/0", "above_valence_band_eV": 0.42, "below_conduction_band_eV": 0.11}], "formation_energy_with_fermi_level_at_valence_band_top_eV": {"+3": 2.13, "+2": 2.12, "+1": 2.25, "0": 2.66, "-1": 3.6}, "formation_energy_with_fermi_level_in_mid_gap_eV": 2.51, "growth_for_these_energies": {"favours_the_defect": "most", "chemical_potentials_from_elements_at_0_K_eV": {"As": -0.01}, "in_equilibrium_with": ["elemental P", "solid InAs from the Materials Project"]}, "opposite_growth": {"chemical_potentials_from_elements_at_0_K_eV": {"As": -0.72}, "in_equilibrium_with": ["elemental In", "solid InP from the Materials Project"], "adds_to_formation_energy_eV": 0.71}, "unpaired_electrons": {"+2": 1, "+1": 0, "0": 1}}, "ground_state": {"method": "r²SCAN+rVV10", "program": "our DFT code", "energy_above_hull_meV_per_atom": 2, "magnetic_order": "none"}, "notes_on_the_results": {"notes": ["Aligned by the mean electrostatic potential, HSE06's valence-band top lies 0.15 eV below r²SCAN+rVV10's, and its conduction-band bottom 0.15 eV above r²SCAN+rVV10's, whose gap is 0.23 eV with the supercell's settings. Unless it is said below, a deep level stays put while those edges move, so its depth changes by that edge's shift.", "No negative state was found to be stable in the gap (though the crossing (0/−1) lies only 0.40 eV inside the conduction band).", "At a charge of 0, with one unpaired electron and 67% of the atoms' spin on one As and one P, it has 1 P at 2.33 Å and 1 In at 2.55 Å, and one P atom has moved 1.2 Å away from it. At a charge of +1, it has 3 As at 2.54 to 2.57 Å and 3 In at 2.80 to 2.84 Å. At a charge of +2, with one unpaired electron and 54% of the atoms' spin on one As, it has 3 As at 2.56 Å and 3 In at 2.98 Å.", "At a charge of +3 it or the atoms near it can rearrange, but the best such structure that was found misses being stable by 0.01 eV where it comes nearest: it has 4 As at 2.59 to 2.62 Å.", "These energies put the crystal 2 meV per atom above its competing phases of other formulas, which is within the functional's error, so it is taken as level with them, which narrows the chemical potentials' range or fixes them. From its element at 0 K, whatever else that would form, it costs 0.02 eV less.", "That near the valence-band top, and at so high a charge, (+2/+1) may not lie in the gap at all, given the error of the correction for the cell's size.", "The level (+2/+1) lies inside r²SCAN's own valence band, and would leave the gap if it moved with that edge to HSE06's. Each charge's spin was chosen in PBEsol, at a k-point that splits degenerate levels, so a higher one may be the true one. Only its likeliest places were calculated, so a lower one may have been missed. Only the nearest neighbours are listed, so longer bonds may be left out.", "The remaining notes are on the crystal's structure and ground state.", "In r²SCAN+rVV10, a gap as narrow as this crystal's is often half the real one, or less."]}, "run_times": {"this_property": ["Our DFT code, r²SCAN single point, 2 runs (16 atoms): 9 s (3×3×3 k-mesh) and 18 s (5×5×5 k-mesh) on 4 vCPUs (AMD EPYC).", "Our DFT code, r²SCAN single point with band energies (16 atoms, 4×4×4 k-mesh, bands at 32 k-points): 14 s on 16 vCPUs (AMD EPYC).", "Our DFT code, r²SCAN single point with band energies, 3 runs (16 atoms, 4×4×4 k-mesh): from 13 s (bands at 2 k-points) to 17 s (bands at 4 k-points) on 4 vCPUs (AMD EPYC), summing to 45 s.", "Our DFT code, HSE06 single point (16 atoms, 4×4×4 k-mesh): 1.7 min on 16 vCPUs (AMD EPYC).", "Our DFT code, HSE06 single point with band energies (16 atoms, 4×4×4 k-mesh, bands at 2 k-points): 2.8 min on 16 vCPUs (AMD EPYC).", "Our DFT code, r²SCAN DFPT permittivity and Born charges with their ground state (16 atoms, 3×3×3 k-mesh): 91 s on 16 vCPUs (AMD EPYC).", "Our DFT code, r²SCAN DFPT Γ-point phonons with their ground state (16 atoms, 3×3×3 k-mesh): 12 min on 16 vCPUs (AMD EPYC).", "pydefect, finite-size charge corrections, 34 runs: 2 to 3 s each on 4 vCPUs, summing to 74 s.", "Its runs, timed or not, include those on the perfect crystal, and any on an element, but not those behind its hull of competing phases."]}}